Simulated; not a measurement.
{"formula": "YScO2S", "space_group": "P4mm", "property": "Seebeck coefficient against doping and temperature", "of": {"carriers": "holes"}, "method": {"name": "Boltzmann equation at a constant relaxation time, on r²SCAN's bands with spin–orbit coupling", "program": "The DFT code and BoltzTraP2 26.3.1", "known_error": "In our only tests with gaps over 1 eV in r²SCAN, on three oxides and TiCoSb, whose gaps reach 2.2 eV, it fell short of all 14 measured coefficients, typically by a third."}, "notes": ["BoltzTraP2 interpolated the bands from 330 k-points that symmetry leaves distinct, and misses further points near the edges by about 1 meV.", "Each mass is that of one parabolic band with as many holes and the same conductivity or Seebeck coefficient.", "The values without an axis are for grains of all orientations side by side.", "While one sign of carrier conducts, the coefficient depends on how the relaxation time changes with energy, and not on its length. The second set of values has scattering in proportion to the density of states, which in doped crystals missed measurements by more, nearly always falling short, and sometimes had the wrong sign.", "Doping only moves the Fermi level in the static crystal's bands, which is crude at 10²¹ per cm³. Phonon drag and polarons are left out, and whether the crystal can be so doped or so heated isn't calculated.", "The remaining notes are on the crystal's structure and ground state.", "The gap in r²SCAN is typically 20 to 30% too narrow, by our tests."], "caution": "Some of these results are doubtful; see the notes after them.", "structure": {"cell": {"a": 3.82, "c": 5.832}, "sites": [["Y", "1a", 0, 0, 0], ["Sc", "1b", 0.5, 0.5, 0.3408], ["O", "2c", 0.5, 0, 0.2156], ["S", "1b", 0.5, 0.5, 0.7695]], "relaxed_in": "r²SCAN", "starting_structure": "a calculated one from the Open Quantum Materials Database"}, "values": {"net_doping_per_cm3": [1e+18, 1e+19, 1e+20, 1e+21], "seebeck_coefficient_microvolt_per_K": {"300 K": [648, 452, 272, 128], "600 K": [774, 576, 380, 195], "900 K": [820, 622, 424, 229]}, "seebeck_coefficient_with_scattering_by_density_of_states_microvolt_per_K": {"300 K": [505, 311, 147, 69], "600 K": [671, 473, 284, 145], "900 K": [764, 566, 372, 202]}, "seebeck_coefficient_by_axis_microvolt_per_K": {"a": {"300 K": [651, 455, 275, 131], "600 K": [780, 582, 385, 200], "900 K": [825, 627, 429, 234]}, "c": {"300 K": [632, 436, 252, 102], "600 K": [731, 533, 336, 146], "900 K": [766, 567, 369, 172]}}, "conductivity_over_relaxation_time_1e18_per_ohm_m_s": {"300 K": [0.021, 0.21, 2.1, 21], "600 K": [0.021, 0.21, 2.1, 20], "900 K": [0.02, 0.2, 2.0, 20]}, "conductivity_over_relaxation_time_by_axis_1e18_per_ohm_m_s": {"a": {"300 K": [0.027, 0.27, 2.7, 28], "600 K": [0.027, 0.27, 2.8, 28], "900 K": [0.027, 0.27, 2.7, 27]}, "c": {"300 K": [0.0089, 0.088, 0.86, 7.4], "600 K": [0.0068, 0.067, 0.66, 5.7], "900 K": [0.0052, 0.051, 0.51, 4.5]}}, "fermi_level_below_the_valence_band_top_eV": {"300 K": [-0.11, -0.05, 0.02, 0.11], "600 K": [-0.3, -0.18, -0.06, 0.08], "900 K": [-0.52, -0.34, -0.16, 0.04]}, "conductivity_mass_in_electron_masses": {"300 K": [1.3, 1.3, 1.3, 1.3], "600 K": [1.4, 1.4, 1.4, 1.4], "900 K": [1.4, 1.4, 1.4, 1.4]}, "seebeck_mass_in_electron_masses": {"300 K": [3.3, 3.4, 3.8, 4.9], "600 K": [4.4, 4.4, 4.4, 4.6], "900 K": [4.2, 4.2, 4.2, 4.1]}, "highest_power_factor_over_relaxation_time_1e10_W_per_m_K2_s": {"300 K": 34, "600 K": 77, "900 K": 100}, "doping_at_that_power_factor_per_cm3": {"300 K": 1e+21, "600 K": 1e+21, "900 K": 1e+21}, "seebeck_coefficient_at_that_power_factor_microvolt_per_K": {"300 K": 128, "600 K": 195, "900 K": 229}, "gap_of_these_bands_eV": 3.57}, "ground_state": {"method": "r²SCAN", "program": "dft", "energy_above_hull_meV_per_atom": 38, "magnetic_order": "none"}, "notes_on_the_results": {"notes": ["The bands have a gap of 3.57 eV, against a gap of 3.61 eV without spin–orbit coupling.", "Within 0.3 eV of their top, the valence bands have maxima at Z (one valley) and at Z (one valley, 0.07 eV lower). Valleys with a barrier of under 15 meV between them count as one.", "The highest power factor is sought among the dopings of 10¹⁷ to 10²¹ per cm³ that give the coefficient the carriers' own sign, and leave the Fermi level within 0.5 eV of the gap. At 300, 600 and 900 K it is still rising at one of those limits."]}, "run_times": {"this_property": ["r²SCAN+SOC single point with band energies (5 atoms, 100 k-points, bands at 60 k-points): 30 s on 4 vCPUs (Intel Xeon).", "r²SCAN+SOC single point with band energies, 2 runs (5 atoms, 100 k-points): 7 s (bands at 126 k-points) and 10 s (bands at 184 k-points) on 16 vCPUs (Intel Xeon).", "BoltzTraP2, band interpolation and Boltzmann transport (5 atoms, 14 bands, 330 irreducible k-points): 10 s on 4 vCPUs (AMD EPYC).", "BoltzTraP2, band interpolation and search for valleys (5 atoms, 14 bands, 330 irreducible k-points): 4 s on 4 vCPUs (AMD EPYC).", "Together these used 7.5 vCPU-minutes."]}}